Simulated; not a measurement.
{"formula": "Zr3Zn2Al", "space_group": "P4/mmm", "property": "relaxed structure and formation energy", "method": {"name": "r²SCAN", "program": "dft", "known_error": "On alloys and other crystals with few anions or none in our tests, it missed measured formation enthalpies by 0.05 eV per atom and volumes by 1.5% on average. Its competing phases and elements may have used any of our builds. Put on one zero, their energies agreed within 0.13 meV per atom in nine of ten, but about one magnetic run in fifty ended in another state."}, "notes": ["A learned potential took the relaxation's first steps, and DFT finished it. No distortion of lower symmetry was looked for, except any that an order of spins or orbitals brings, so the crystal may be unstable against one.", "The hull is built from a list of measured and predicted phases of these elements, in the same method. Most of those were relaxed by a learned potential and then loosely by DFT, which in a few left the potential's cell as it was.", "In our tests the cohesive energies of 22 transition metals missed by 0.4 eV per atom on average, and a compound carries its elements' errors in proportion.", "The states at the Fermi level are averaged over about 0.1 eV.", "A label such as Zr1 counts that element's sites, in the structure's order.", "The formation energy is relative to ω-Zr (lower in r²SCAN than its usual form), hcp Zn and fcc Al.", "Our list of phases has no other structure of this formula, so none was compared."], "values": {"formation_energy_eV_per_atom": -0.353, "energy_above_hull_meV_per_atom": 52, "cohesive_energy_eV_per_atom": 4.29, "band_gap_eV": 0.0, "states_at_fermi_level_per_eV_per_atom": 0.66, "unenhanced_sommerfeld_coefficient_mJ_per_K2_per_mol_of_atoms": 1.55, "density_g_per_cm3": 6.42, "volume_Å3_per_atom": 18.6, "magnetic_order": "none", "dimensions_of_bonding": 3, "is_polar": false, "nearest_neighbours_Å": {"Zr–Zn": 2.9, "Zr–Al": 2.97}, "neighbours": {"Zr1": "8 Zn at 2.90 Å and 4 Zr at 3.09 Å [cuboctahedron]", "Zr2": "4 Zn at 2.91 Å, 4 Al at 2.97 Å and 4 Zr at 3.09 Å [cuboctahedron]", "Zn": "8 Zr (4 at 2.90 and 4 at 2.91 Å) and 4 Zn at 3.09 Å [cuboctahedron]", "Al": "8 Zr at 2.97 Å and 4 Al at 3.09 Å [cuboctahedron]"}, "shortest_distances_of_other_pairs_Å": {"Zn–Al": 3.93}, "lowest_mixture_of_other_formulas": [{"formula": "ZrZn", "space_group": "Pm-3m", "share_of_atoms": 0.444, "formation_energy_eV_per_atom": -0.322, "structure_is_from": "the Materials Project"}, {"formula": "Zr4Al3", "space_group": "P6/mmm", "share_of_atoms": 0.389, "formation_energy_eV_per_atom": -0.512, "structure_is_from": "the Materials Project"}, {"formula": "ZrZn2", "space_group": "Fd-3m", "share_of_atoms": 0.167, "formation_energy_eV_per_atom": -0.374, "structure_is_from": "the Materials Project"}], "energy_above_that_mixture_meV_per_atom": 52}, "structure": {"cell": {"a": 3.094, "c": 11.661}, "sites": [["Zr", "1a", 0, 0, 0], ["Zr", "2g", 0, 0, 0.3279], ["Zn", "2h", 0.5, 0.5, 0.1627], ["Al", "1d", 0.5, 0.5, 0.5]], "relaxed_in": "r²SCAN", "before_relaxation": {"source": "a calculated one from the Alexandria database", "space_group": "P4/mmm", "cell": {"a": 3.06, "c": 12.088}, "sites": [["Zr", "1a", 0, 0, 0], ["Zr", "2g", 0, 0, 0.3306], ["Zn", "2h", 0.5, 0.5, 0.1641], ["Al", "1d", 0.5, 0.5, 0.5]]}}, "notes_on_the_results": {"notes": ["No lower state came from starting with parallel or opposed spins. The first, coarse run had moments, which died in the relaxation."]}, "run_times": {"relaxation_and_ground_state": ["The learned potential PET-MAD, first guess at the structure, which DFT may not use (6 atoms): 12 s on 4 vCPUs (AMD EPYC).", "r²SCAN single point, 13 runs: from 6 s (6 atoms, 363 k-points, light settings) to 18 s (12 atoms, 144 k-points, spin-polarised, light settings) on 4 vCPUs (AMD EPYC), summing to 2.5 min.", "r²SCAN relaxation, 3 runs (6 atoms): from 9 s (726 k-points, 5 steps) to 13 s (324 k-points, spin-polarised, 6 steps) on 16 vCPUs (AMD EPYC), summing to 33 s.", "r²SCAN single point with band energies (6 atoms, 392 k-points, bands at 196 k-points): 14 s on 4 vCPUs (AMD EPYC).", "Together these used 20 vCPU-minutes."]}}